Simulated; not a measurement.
{"formula": "CsScNpS5", "space_group": "Cmcm", "property": "magnetic ground state among collinear orders", "method": {"name": "r²SCAN+rVV10", "program": "dft", "known_error": "On compounds of Ce, Yb and the actinides in our tests, it told rightly whether a magnet has a net moment or is an antiferromagnet in 29 of 41, and gave moments to 30 of 43 that have no magnetic order."}, "notes": ["The moments are spins alone, and a site's is that within a sphere whose radius is about 0.4 of its atom's shortest bond.", "A label such as S1 counts that element's sites, in the structure's order.", "The values with spin–orbit coupling rest on a further run, with no atom moved and the spins started along c. All the others leave it out. A small change in an actinide's spin doesn't show that the coupling matters little.", "A partly filled 5f shell has several states in r²SCAN, and a calculation can end in one that is up to 0.1 eV per atom above the lowest, with another gap and another ranking of the magnetic orders.", "The moments on neptunium are the spins alone, without the orbital moment, which opposes the spin and is usually as large or larger. The real moments on neptunium, and their order, may be quite different, or they may vanish.", "r²SCAN puts the filled 5f levels of neptunium too high and the empty ones too low, so the real gap may be much wider than r²SCAN's."], "caution": "Some of these results are doubtful; see the notes after them.", "structure": {"cell": {"a": 3.9, "b": 20.799, "c": 10.072}, "sites": [["Cs", "4c", 0, 0.1622, 0.25], ["Sc", "4a", 0, 0, 0], ["Np", "4c", 0, 0.3841, 0.25], ["S", "4c", 0, 0.9779, 0.25], ["S", "8f", 0, 0.1985, 0.6467], ["S", "8f", 0, 0.4177, 0.5145]], "relaxed_in": "r²SCAN+rVV10", "starting_structure": "a guess, made by putting other elements into another crystal's structure, and relaxing or resizing it with learned potentials"}, "values": {"magnetic_order": "ferromagnetic", "kind_of_order_is_decided_in_this_method": false, "net_moment_μB_per_formula_unit": 3.0, "magnetisation_T": 0.17, "site_moments_μB": {"Np": 2.94, "S1": -0.04, "S2": -0.03, "S3": -0.03}, "with_spin_orbit": {"sizes_of_spin_moments_μB": {"Np": 2.78}, "net_spin_moment_μB_per_formula_unit": 2.88}, "without_it_on_the_same_k_points": {"sizes_of_spin_moments_μB": {"Np": 2.94}, "net_spin_moment_μB_per_formula_unit": 3.0}, "list_of_orders": [{"order": "spins opposed in none of the Np–Np pairs at 3.90 Å, none at 6.97 Å and all at 7.76 Å", "energy_meV_per_magnetic_atom": 0.0}, {"order": "parallel spins", "energy_meV_per_magnetic_atom": 0}, {"order": "spins opposed in all of the Np–Np pairs at 3.90 Å, half at 6.97 Å and half at 7.76 Å", "energy_meV_per_magnetic_atom": 0.3}, {"order": "spins opposed in none of the Np–Np pairs at 3.90 Å, half at 6.97 Å and half at 7.76 Å", "energy_meV_per_magnetic_atom": 0.5}]}, "ground_state": {"method": "r²SCAN+rVV10", "program": "dft", "energy_above_hull_meV_per_atom": 0}, "notes_on_the_results": {"notes": ["By their coarse meshes of k-points, the list's energies can be several meV off.", "The lowest orders that were compared lie within 1 meV per magnetic atom of each other, so in this method the crystal would order only below about 10 K, if at all, unless other pairs of spins couple more strongly.", "The magnetic order is undecided, since the lowest states are too close to rank with confidence. One of them has opposed spins and no net moment, and the values are for another.", "This is the lowest state found from nine collinear starts. The list's distances and energies, per Np, are from rougher runs with fewer k-points, on the structure relaxed from parallel spins. With the full k-points, and relaxed only where that promised a gain, the best other state lies within 0.1 meV per Np of it. In the rougher runs, an opposed order at +0.3 meV per Np has a gap in r²SCAN+rVV10 that is 0.50 eV wider than parallel spins'. The list leaves out further states, from +0.7 up."]}}